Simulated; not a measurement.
{"formula": "NbNiRhZn", "space_group": "F-43m", "property": "magnetic ground state among collinear orders", "method": {"name": "r²SCAN", "program": "dft", "known_error": "On insulators without a U in our tests, it told rightly whether a magnet has a net moment or is an antiferromagnet in 124 of 135, missed measured ordered moments by 0.4 μB on average, and gave an order to 9 of 22 that really have none. Its competing phases and elements may have used any of our builds. Put on one zero, their energies agreed within 0.13 meV per atom in nine of ten, but about one magnetic run in fifty ended in another state."}, "notes": ["The moments are spins alone, and a site's is that within a sphere whose radius is about 0.4 of its atom's shortest bond."], "caution": "Some of these results are doubtful; see the notes after them.", "structure": {"cell": {"a": 6.071}, "sites": [["Nb", "4a", 0, 0, 0], ["Ni", "4c", 0.25, 0.25, 0.25], ["Rh", "4d", 0.75, 0.75, 0.75], ["Zn", "4b", 0.5, 0.5, 0.5]], "relaxed_in": "r²SCAN", "starting_structure": "a calculated one from the Open Quantum Materials Database"}, "values": {"magnetic_order": "antiferromagnetic", "kind_of_order_is_decided_in_this_method": true, "net_moment_μB_per_formula_unit": 0.0, "site_moments_μB": {"Nb": [0.06, -0.06], "Ni": [0.69, -0.69]}, "list_of_orders": [{"order": "the ground state's order (spins opposed in half of the Ni–Ni pairs at 4.29 Å)", "energy_meV_per_magnetic_atom": -48}, {"order": "parallel spins (0.3 μB on Nb and 0.3 μB on Rh)", "energy_meV_per_magnetic_atom": 0}, {"order": "no moments", "energy_meV_per_magnetic_atom": 8.6}]}, "ground_state": {"method": "r²SCAN", "program": "dft", "energy_above_hull_meV_per_atom": 80}, "notes_on_the_results": {"notes": ["By their coarse meshes of k-points, the list's energies can be several meV off.", "Spins are opposed in half of the Ni–Ni pairs at 4.29 Å and in all at 6.07 Å. The spins form alternating (111) layers, 3.5 Å apart.", "This is the lowest state found from 11 collinear starts. The list's distances and energies, per Ni, are from rougher runs with fewer k-points, on the structure relaxed from parallel spins. With the full k-points, and relaxed only where that promised a gain, this state lies 48 meV per Ni below parallel spins. Relaxing this order promised next to no gain, so its structure is the one to which the parallel start relaxed.", "Calculated moments can open a gap as narrow as this crystal's in one that is really a metal, as r²SCAN's do in TaSe₂, though a real gap may also be wider."]}}